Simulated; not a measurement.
{"formula": "FrMnFeF6", "space_group": "Imma", "property": "band gap", "method": {"name": "HSE06, without phonons or spin–orbit coupling, but for the values that name the coupling", "program": "dft", "known_error": "In our tests on 44 magnetic insulators of 3d metals, HSE06 missed the measured gap, mostly an edge of absorption, by 0.7 eV on average, and was usually too wide."}, "notes": ["That is with the moments along c, and is only an estimate, since a magnet's band edges may be other states in the two methods.", "Coordinates of k are in the reciprocal axes of the conventional cell.", "The remaining notes are on the crystal's structure and ground state.", "Nearly all the compounds of Fr from which the hull is built are copies of like elements' compounds, so a missing competing phase is likelier than usual.", "r²SCAN+U can choose the wrong magnetic order, or give one to a crystal that really has none."], "structure": {"cell": {"a": 7.544, "b": 7.519, "c": 10.63}, "sites": [["Fr", "4e", 0, 0.25, 0.6251], ["Mn", "4c", 0.25, 0.25, 0.25], ["Fe", "4a", 0, 0, 0], ["F", "4e", 0, 0.25, 0.3294], ["F", "4e", 0, 0.25, 0.9434], ["F", "16j", 0.1818, 0.0461, 0.1229]], "relaxed_in": "r²SCAN+U (U = 1.7 eV on Mn and 2.5 eV on Fe)", "starting_structure": "a guess, made by putting other elements into another crystal's structure, with its cell estimated from like compounds, by learned potentials and a fit to DFT's volumes"}, "values": {"band_gap_eV": 1.82, "gap_type": "direct", "valence_top_at": "zone-boundary point k = (0, 0, 1)", "conduction_bottom_at": "zone-boundary point k = (0, 0, 1)", "least_direct_gap_eV": 1.82, "band_gap_with_spin_orbit_eV": 1.82, "sizes_of_the_largest_moments_within_atomic_spheres_μB": {"Mn": 4.2, "Fe": 4.1, "F": 0.13}}, "ground_state": {"method": "r²SCAN+U", "program": "dft", "energy_above_hull_meV_per_atom": 0, "band_gap_eV": 0.88, "band_gap_with_spin_orbit_eV": 0.87, "magnetic_order": "ferrimagnetic"}, "notes_on_the_results": {"notes": ["Both edges belong to the spin of the positive moments.", "Spin–orbit coupling doesn't change the gap in r²SCAN+U on this structure, and so is taken not to change HSE06's."]}, "run_times": {"this_property": ["HSE06 single point with band energies (18 atoms, 3×3×3 k-mesh, bands at 5 k-points, spin-polarised): 33 s on 32 vCPUs (Intel Xeon)."]}}